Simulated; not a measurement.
{"formula": "CaEuRh2In4", "space_group": "Amm2", "property": "relaxed structure and formation energy", "method": {"name": "r²SCAN", "program": "dft", "known_error": "On alloys and other crystals with few anions or none in our tests, it missed measured formation enthalpies by 0.05 eV per atom and volumes by 1.5% on average. Its competing phases and elements may have used any of our builds. Put on one zero, their energies agreed within 0.13 meV per atom in nine of ten, but about one magnetic run in fifty ended in another state."}, "notes": ["A learned potential took the relaxation's first steps, and DFT finished it. No distortion of lower symmetry was looked for, except any that an order of spins or orbitals brings, so the crystal may be unstable against one.", "The hull is built from a list of measured and predicted phases of these elements, in the same method. Most of those were relaxed by a learned potential and then loosely by DFT, which in a few left the potential's cell as it was.", "In our tests the cohesive energies of 22 transition metals missed by 0.4 eV per atom on average, and a compound carries its elements' errors in proportion.", "The states at the Fermi level are averaged over about 0.1 eV.", "A label such as Rh1 counts that element's sites, in the structure's order.", "Our list of phases has no other structure of this formula, so none was compared.", "r²SCAN puts Eu's filled 4f levels too high, which narrows the gap of a compound of divalent Eu or closes it, and its volume can be 5% too small. It also binds trivalent Eu too weakly, by about 0.6 eV for each Eu atom beyond its usual error, in our test against measurement.", "r²SCAN can choose the wrong magnetic order in a metal."], "caution": "Some of these results are doubtful; see the notes after them.", "values": {"formation_energy_eV_per_atom": -0.643, "energy_above_hull_meV_per_atom": 2, "cohesive_energy_eV_per_atom": 3.74, "band_gap_eV": 0.0, "states_at_fermi_level_per_eV_per_atom": 0.6, "unenhanced_sommerfeld_coefficient_mJ_per_K2_per_mol_of_atoms": 1.42, "density_g_per_cm3": 7.89, "volume_Å3_per_atom": 22.55, "magnetic_order": "antiferromagnetic", "kind_of_order_is_decided_in_this_method": false, "net_moment_μB_per_formula_unit": 0.0, "dimensions_of_bonding": 3, "is_polar": true, "nearest_neighbours_Å": {"Rh–In": 2.76, "Ca–Rh": 2.91, "Eu–Rh": 2.91}, "neighbours": {"Ca": "3 Rh (1 at 2.91 and 2 at 3.15 Å) and 10 In (4 at 3.35, 2 at 3.37 and 4 at 3.47 Å)", "Eu": "3 Rh (1 at 2.91 and 2 at 3.15 Å) and 10 In (4 at 3.38, 2 at 3.39 and 4 at 3.49 Å)", "Rh1": "6 In (4 at 2.76 and 2 at 2.77 Å) and 3 Ca (1 at 2.91 and 2 at 3.15 Å)", "Rh2": "6 In (4 at 2.79 and 2 at 2.81 Å) and 3 Eu (1 at 2.91 and 2 at 3.15 Å)", "In1": "3 Rh (2 at 2.76 and 1 at 2.81 Å), 4 In (2 at 3.12, 1 at 3.13 and 1 at 3.22 Å), 3 Ca (1 at 3.37 and 2 at 3.47 Å) and 2 Eu at 3.38 Å", "In2": "3 Rh (1 at 2.77 and 2 at 2.79 Å), 4 In (2 at 3.12 and 2 at 3.22 Å), 2 Ca at 3.35 Å and 3 Eu (1 at 3.39 and 2 at 3.49 Å)"}, "lowest_mixture_of_other_formulas": [{"formula": "CaRhIn2", "space_group": "Pnma", "share_of_atoms": 0.5, "formation_energy_eV_per_atom": -0.633, "structure_is_from": "the Materials Project"}, {"formula": "EuRhIn2", "space_group": "Cmcm", "share_of_atoms": 0.5, "formation_energy_eV_per_atom": -0.657, "structure_is_from": "the Materials Project"}], "energy_above_that_mixture_meV_per_atom": 2}, "structure": {"cell": {"a": 8.013, "b": 4.331, "c": 10.396}, "sites": [["Ca", "2a", 0, 0, 0], ["Eu", "2b", 0.5, 0, 0.1264], ["Rh", "2a", 0, 0, 0.2801], ["Rh", "2b", 0.5, 0, 0.8468], ["In", "4c", 0.1954, 0, 0.7128], ["In", "4c", 0.2993, 0, 0.4138]], "relaxed_in": "r²SCAN", "before_relaxation": {"source": "a calculated one from the Open Quantum Materials Database", "space_group": "Amm2", "cell": {"a": 8.061, "b": 4.369, "c": 10.316}, "sites": [["Ca", "2a", 0, 0, 0], ["Eu", "2b", 0.5, 0, 0.1303], ["Rh", "2a", 0, 0, 0.2814], ["Rh", "2b", 0.5, 0, 0.8509], ["In", "4c", 0.1972, 0, 0.7127], ["In", "4c", 0.3002, 0, 0.4181]]}}, "notes_on_the_results": {"notes": ["The formation energy is relative to fcc Ca, distorted bcc Eu (antiferromagnetic in r²SCAN), fcc Rh and tetragonal In.", "The magnetic order is undecided, since the lowest states are too close to rank with confidence."]}, "run_times": {"relaxation_and_ground_state": ["The learned potential PET-OMat, first guess at the structure, which DFT may not use (8 atoms): 11 s on 4 vCPUs (Intel Xeon).", "r²SCAN single point, 3 runs (8 atoms, spin-polarised): from 20 s (72 k-points) to 60 s (256 k-points, light settings) on 4 vCPUs (Intel Xeon), summing to 2.0 min.", "r²SCAN single point, 9 runs (spin-polarised): from 30 s (16 atoms, 120 k-points, light settings) to 67 s (32 atoms, 60 k-points, light settings) on 16 vCPUs (Intel Xeon), summing to 6.8 min.", "r²SCAN relaxation, 3 runs (spin-polarised): from 30 s (8 atoms, 240 k-points, 7 steps) to 3.0 min (16 atoms, 288 k-points, 5 steps) on 16 vCPUs (Intel Xeon), summing to 5.1 min.", "r²SCAN single point with band energies (16 atoms, 288 k-points, bands at 138 k-points, spin-polarised): 6.9 min on 16 vCPUs (Intel Xeon).", "Together these used 5.2 vCPU-hours."]}}